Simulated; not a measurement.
{"formula": "Zn2Sn2AsP3", "space_group": "C2", "property": "Raman spectrum", "method": {"name": "harmonic modes at Γ, from force constants, Born charges and Raman tensors by perturbation theory in r²SCAN, with Placzek's formula for a powder's areas at 532 nm and 300 K, off resonance", "program": "The DFT code, with our own scripts for the modes, their symmetries and their areas", "known_error": "In our tests on 40 insulators, half of 110 measured Raman lines were met within 1.4%, and nine in ten within 7%; the line of largest area was the one that is measured strongest in 8 of 10 crystals (whose spectra we took from memory), and no efficiency was set against a measured one."}, "notes": ["Strongest means of largest area. Widths aren't calculated, and a narrow line may stand taller.", "Stability away from Γ wasn't calculated.", "The values leave out spin–orbit coupling."], "caution": "Some of these results are doubtful; see the notes after them.", "values": {"lines_allowed_by_symmetry": 21, "strongest_line_cm-1": 223, "strongest_line_percent_of_area": 21, "strongest_line_efficiency_1e-9_per_cm_per_sr": 4000, "total_efficiency_1e-9_per_cm_per_sr": 20000, "lines": [{"frequency_cm-1": 79, "symmetry": "B", "area_percent_of_strongest": "<1", "kinetic_energy_and_motion": "Sn 43%, Zn 34%"}, {"frequency_cm-1": 81, "symmetry": "A", "area_percent_of_strongest": 1, "kinetic_energy_and_motion": "Sn 43%, Zn 35%"}, {"frequency_cm-1": 98, "symmetry": "B", "area_percent_of_strongest": 9, "kinetic_energy_and_motion": "Zn 45%, Sn 40%"}, {"frequency_cm-1": 101, "symmetry": "A", "area_percent_of_strongest": 4, "kinetic_energy_and_motion": "Sn 47%, Zn 40%"}, {"frequency_cm-1": 108, "symmetry": "B", "area_percent_of_strongest": 21, "kinetic_energy_and_motion": "Zn 43%, Sn 32%, As 18%"}, {"frequency_cm-1": 114, "symmetry": "A", "area_percent_of_strongest": 19, "kinetic_energy_and_motion": "Zn 45%, Sn 41%"}, {"frequency_cm-1": 171, "symmetry": "A", "area_percent_of_strongest": 14, "kinetic_energy_and_motion": "Zn 70%, Sn 29%"}, {"frequency_cm-1": 172, "symmetry": "B", "area_percent_of_strongest": 7, "kinetic_energy_and_motion": "Zn 66%, Sn 34%"}, {"frequency_cm-1": 200, "symmetry": "A", "area_percent_of_strongest": 2, "kinetic_energy_and_motion": "Zn 54%, Sn 46%"}, {"frequency_cm-1": 219, "symmetry": "B", "area_percent_of_strongest": 13, "kinetic_energy_and_motion": "As 66%, Zn 30%; stretches Zn–As"}, {"frequency_cm-1": 223, "symmetry": "A", "area_percent_of_strongest": 100, "kinetic_energy_and_motion": "As 68%, Sn 21%"}, {"frequency_cm-1": 227, "symmetry": "B", "area_percent_of_strongest": 21, "kinetic_energy_and_motion": "As 69%, Sn 26%"}, {"frequency_cm-1": 303, "symmetry": "B", "area_percent_of_strongest": 12, "kinetic_energy_and_motion": "P 91%; stretches Zn–P"}, {"frequency_cm-1": 307, "symmetry": "A", "area_percent_of_strongest": 98, "kinetic_energy_and_motion": "P 86%; stretches Zn–P"}, {"frequency_cm-1": 310, "symmetry": "A", "area_percent_of_strongest": 61, "kinetic_energy_and_motion": "P 84%; stretches Zn–P"}, {"frequency_cm-1": 316, "symmetry": "B", "area_percent_of_strongest": 11, "kinetic_energy_and_motion": "P 78%, Zn 16%; stretches Zn–P"}, {"frequency_cm-1": 319, "symmetry": "B", "area_percent_of_strongest": 11, "kinetic_energy_and_motion": "P 80%; stretches Zn–P"}, {"frequency_cm-1": 328, "symmetry": "A", "area_percent_of_strongest": 21, "kinetic_energy_and_motion": "P 86%"}, {"frequency_cm-1": 333, "symmetry": "B", "area_percent_of_strongest": 15, "kinetic_energy_and_motion": "P 95%"}, {"frequency_cm-1": 342, "symmetry": "A", "area_percent_of_strongest": 17, "kinetic_energy_and_motion": "P 87%; stretches Zn–P"}, {"frequency_cm-1": 344, "symmetry": "B", "area_percent_of_strongest": 29, "kinetic_energy_and_motion": "P 87%"}], "optical_modes_by_where_symmetry_allows_them": {"Raman and infrared": "10A + 11B"}, "mean_electronic_permittivity": 11.18}, "structure": {"cell": {"a": 12.781, "b": 5.695, "c": 5.71, "beta": 116.55}, "sites": [["Zn", "4c", 0.1293, 0, 0.8695], ["Sn", "4c", 0.1256, 0.512, 0.379], ["As", "2a", 0, 0.229, 0], ["P", "2b", 0, 0.7797, 0.5], ["P", "4c", 0.2501, 0.2582, 0.7693]], "relaxed_in": "r²SCAN", "starting_structure": "a calculated one from the Open Quantum Materials Database"}, "ground_state": {"method": "r²SCAN", "program": "dft", "energy_above_hull_meV_per_atom": 3, "magnetic_order": "none"}, "notes_on_the_results": {"notes": ["The line at 307 cm⁻¹ is 98% as strong as the strongest, so a small error could make them change places.", "With a least direct gap of only 1.00 eV in r²SCAN, the Raman strengths are rough, and in our test a gap of 1.2 eV gave ZnO the wrong strongest line. They grow fast as a gap narrows, so any error in the gap shows in them, and a laser of 2.33 eV that is near the real gap, or above it, gives other strengths, by resonance.", "Polar modes are given at their transverse frequencies, with only the Raman area that is scattered within about 15 cm⁻¹ of those. Their longitudinal and oblique waves scatter at other frequencies, up to 352 cm⁻¹, and are left out of the lines, the total and the shares.", "The remaining notes are on the crystal's structure and ground state.", "At its size, the gap in r²SCAN is typically 20 to 40% too narrow, by our tests, and can be under half the real one."]}, "run_times": {"this_property": ["r²SCAN DFPT Γ-point phonons, permittivity and Born charges with their ground state (8 atoms, 128 k-points, 9×9×9 k-mesh for the density and further k-points of its own for the field's response): 2.2 min on 16 vCPUs (AMD EPYC).", "r²SCAN DFPT Raman tensors and χ⁽²⁾ with their ground state (8 atoms, 4×4×4 k-mesh, 11×11×11 k-mesh for the density and further k-points of its own for the field's response): 17 min on 16 vCPUs (AMD EPYC).", "Together these used 5.0 vCPU-hours."]}}